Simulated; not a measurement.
{"formula": "CsNaNbF6", "space_group": "P-31c", "property": "band gap", "method": {"name": "HSE06, without phonons or spin–orbit coupling", "program": "dft", "known_error": "In our one test on a magnet of a 4d or 5d metal HSE06's gap was about 2 eV wider than the measured one, and in 44 magnetic insulators of 3d metals it missed by 0.7 eV on average."}, "notes": ["An atomic sphere holds only a third to three quarters of a 4d or 5d ion's spin.", "Coordinates of k are in the reciprocal axes of the conventional cell.", "The remaining notes are on the crystal's structure and ground state.", "r²SCAN can choose the wrong magnetic order, or give one to a crystal that really has none."], "caution": "The crystal's structure or ground state is in some doubt; see the notes after the results.", "structure": {"cell": {"a": 5.911, "c": 12.275}, "sites": [["Cs", "2b", 0, 0, 0], ["Na", "2c", "1/3", "2/3", 0.25], ["Nb", "2d", "2/3", "1/3", 0.25], ["F", "12i", 0.0371, 0.3969, 0.6631]], "relaxed_in": "r²SCAN", "starting_structure": "a calculated one from the Alexandria database"}, "values": {"band_gap_eV": 2.41, "gap_type": "direct", "valence_top_at": "M", "conduction_bottom_at": "M", "least_direct_gap_eV": 2.41, "sizes_of_the_largest_moments_within_atomic_spheres_μB": {"Nb": 0.5}}, "ground_state": {"method": "r²SCAN", "program": "dft", "energy_above_hull_meV_per_atom": 33, "band_gap_eV": 0.87, "magnetic_order": "ferromagnetic", "kind_of_order_is_decided_in_this_method": false}, "notes_on_the_results": {"notes": ["Both edges belong to the majority spin.", "The valence bands are as high at a point near k = (0.64, −0.27, 0.04), to within 0.01 eV.", "The remaining notes are on the crystal's structure and ground state.", "The magnetic order is undecided, since the lowest states are too close to rank with confidence."]}, "run_times": {"this_property": ["HSE06 single point with band energies (18 atoms, 32 k-points, bands at 3 k-points, spin-polarised): 95 s on 16 vCPUs (Intel Xeon)."]}}